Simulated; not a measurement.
{"formula": "CuInGeSe4", "space_group": "I-4", "property": "point defect", "of": {"defect": "Cu vacancy"}, "method": {"name": "DD-RSH-CAM supercell at one k-point, with the atoms held where r²SCAN+rVV10 left them after a search in PBEsol, and corrected for its size", "program": "VASP 6.6.1, with our DFT code for the band gap and the permittivities, and pydefect 0.10.1 for the correction", "known_error": "This sort of defect wasn't checked systematically, but donors' levels deeper than 0.1 eV were 0.4 eV from measured ones on average, and anion vacancies' 0.2 eV."}, "notes": ["Charges from +1 to −1 were calculated, in a supercell of 56 atoms whose images lie 11.5 Å apart. There, at one mean-value k-point, away from Γ, VASP relaxed six defect structures with PBEsol, and then, with r²SCAN+rVV10, the best at each charge that the defect held. A relaxation stops, often at its first step in the second functional, once it is predicted to gain under 4 meV more in the first or 8 meV in the second, and that gain is counted. One that runs out of steps may have up to 50 meV left. The size correction (after Kumagai and Oba) uses a static permittivity of 10.7 to 11.8 by axis.", "A shallow level's depth isn't the hybrid's own, since the model takes its mass and permittivity from the study in r²SCAN.", "The remaining notes are on the crystal's structure and ground state.", "r²SCAN+rVV10 puts Cu's and Ag's filled d levels too high, so such a compound's gap is typically 0.6 to 1.1 eV too narrow, and can close."], "caution": "Some of these results are doubtful; see the notes after them.", "values": {"host_band_gap_eV": 2.19, "stable_charges": [0, -1], "transition_levels": [{"charges": "0/-1", "above_valence_band_eV": 0.07, "below_conduction_band_eV": 2.12, "kind": "shallow acceptor"}]}, "structure": {"cell": {"a": 5.744, "c": 10.655}, "sites": [["Cu", "2a", 0, 0, 0], ["In", "2b", 0, 0, 0.5], ["Ge", "2c", 0, 0.5, 0.25], ["Se", "8g", 0.2372, 0.232, 0.137]], "relaxed_in": "r²SCAN+rVV10", "starting_structure": "a calculated one from the Materials Project"}, "ground_state": {"method": "r²SCAN+rVV10", "program": "our DFT code", "energy_above_hull_meV_per_atom": 0, "magnetic_order": "none"}, "notes_on_the_results": {"notes": ["VASP then ran DD-RSH-CAM on two of the defect's structures and on the perfect cell, with the atoms held. Those are the states that were stable in r²SCAN or might become so, and the hybrid hasn't tested any other charge. The valence-band top is the perfect cell's highest level, moved by r²SCAN's step from its k-point to the true top, and the gap of 2.2 eV is DD-RSH-CAM's by our DFT code. DD-RSH-CAM's share of exact exchange falls from 100% at short range to 12% at long range, which is the inverse of the crystal's electronic permittivity, and is half way between at 0.4 Å. In our tests DD-RSH-CAM gives Cu₂O its measured gap, but makes those of CuCl, CuBr and CuI 0.5 to 0.8 eV too wide.", "As the Fermi level rises through the gap, the defect's charge goes from 0 to −1. (0/−1) is shallow: no deeper state of its hole was found, and a hydrogen-like model with a calculated band mass of 0.63 free-electron masses binds it by roughly 0.071 eV. No positive state was found to be stable in the gap.", "Counting from the valence-band top, the study from r²SCAN+rVV10's energies, in HSE06's gap of 1.7 eV, has (0/−1) shallow, about 0.071 eV from the valence-band top by a hydrogen-like model.", "At a charge of −1, its 4 nearest Se (at first 2.40 Å away) move about 0.15 Å inwards.", "In DD-RSH-CAM some of the charge is in a band at a charge of 0, so that state is left out.", "These further numbers aren't settled. A state at a charge of 0 isn't counted, since some of the charge is in a band. If it is counted, then by DD-RSH-CAM's own states, at 0 and −1, (0/−1) lies 0.19 eV above the valence-band top. The energy of so spread a hole depends on the cell. At its one k-point, the perfect crystal's highest filled level lies 0.11 eV below the valence-band top, and the hole gains up to 0.19 eV by exchange with itself.", "Another form of this crystal is 2 meV per atom lower, so this one may be unstable to a distortion that this supercell can't hold."]}, "run_times": {"this_property": ["Our DFT code, r²SCAN DFPT permittivity and Born charges with their ground state (7 atoms, 128 k-points, 9×9×9 k-mesh for the density and further k-points of its own for the field's response): 85 s on 16 vCPUs (AMD EPYC).", "Our DFT code, RPA@r²SCAN dielectric matrix at one q-point with its ground state (7 atoms, 4 k-points, 733 empty bands, 150 eV screening cutoff): 20 s on 16 vCPUs (Intel Xeon).", "Our DFT code, DD-RSH-CAM single point (7 atoms, 5×5×5 k-mesh): 65 s on 16 vCPUs (AMD EPYC).", "Our DFT code, DD-RSH-CAM's screened stand-in single point with band energies (7 atoms, 5×5×5 k-mesh, bands at 2 k-points): 99 s on 16 vCPUs (AMD EPYC).", "Our DFT code, r²SCAN single point, 2 runs (7 atoms): 8 s (4×4×4 k-mesh) and 12 s (245 k-points) on 4 vCPUs (AMD EPYC).", "Our DFT code, r²SCAN single point with band energies, 3 runs (7 atoms): from 7 s (4×4×4 k-mesh, bands at 3 k-points) to 14 s (4×4×4 k-mesh, bands at 62 k-points) on 4 vCPUs (AMD EPYC), summing to 28 s.", "Our DFT code, HSE06 single point with band energies (7 atoms, 5×5×5 k-mesh, bands at 2 k-points): 84 s on 16 vCPUs (AMD EPYC).", "Our DFT code, r²SCAN DFPT Γ-point phonons, permittivity and Born charges with their ground state (7 atoms, 128 k-points, 9×9×9 k-mesh for the density and further k-points of its own for the field's response): 6.8 min on 4 vCPUs (Intel Xeon 6975P-C).", "pydefect, finite-size charge corrections, 6 runs: 2 to 3 s each on 4 vCPUs, summing to 15 s.", "Its runs, timed or not, include those on the perfect crystal, and the semilocal search for the defect's structures."]}}